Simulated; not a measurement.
{"formula": "Rb2CaCuCl5", "space_group": "Cmc2_1", "property": "spin–orbit splittings at the band edges", "method": {"name": "r²SCAN with spin–orbit coupling", "program": "dft", "known_error": "In our tests on 11 semiconductors with no atom heavier than tellurium, r²SCAN's split-off energies were typically 5% under the measured ones (in Carrier and Wei, arXiv:cond-mat/0403409), while its gaps are usually too narrow, and its spin splittings have had only one test against measurement (Sakano et al., arXiv:1205.3005)."}, "notes": ["The bands, and so the gap, were made self-consistent with spin–orbit coupling, with no atom moved.", "Coordinates of k are in the reciprocal axes of the conventional cell.", "The remaining notes are on the crystal's structure and ground state.", "r²SCAN binds monovalent Cu in halides too weakly against divalent Cu and the metal, by 0.3 to 0.5 eV for each Cu atom in our tests against measurement. So it makes the real CuCl, CuBr and CuI unstable, and halides with less Cu too stable.", "r²SCAN+rVV10 puts Cu's and Ag's filled d levels too high, so such a compound's gap is typically 1 to 2 eV too narrow, and can close."], "structure": {"cell": {"a": 4.09, "b": 18.155, "c": 13.254}, "sites": [["Rb", "4a", 0, 0.116, 0], ["Rb", "4a", 0, 0.1275, 0.3574], ["Ca", "4a", 0, 0.192, 0.6685], ["Cu", "4a", 0, 0.4534, 0.2573], ["Cl", "4a", 0, 0.0405, 0.6737], ["Cl", "4a", 0, 0.302, 0.031], ["Cl", "4a", 0, 0.3147, 0.3097], ["Cl", "4a", 0, 0.3387, 0.6772], ["Cl", "4a", 0, 0.5018, 0.4136]], "relaxed_in": "r²SCAN+rVV10", "starting_structure": "a calculated one from the Alexandria database"}, "values": {"r²SCAN_gap_without_the_coupling_eV": 2.74, "r²SCAN_gap_with_the_coupling_eV": 2.68, "valence_top_at": "near k = (0.01, 0.07, 0)", "conduction_bottom_at": "Γ", "valence_spin_splitting_meV": 6, "valence_spin_splitting_coefficient_α_eV_Å": 0.13, "conduction_spin_splitting_meV": 0, "conduction_spin_splitting_coefficient_α_eV_Å": "under 0.05"}, "ground_state": {"method": "r²SCAN+rVV10", "program": "dft", "energy_above_hull_meV_per_atom": 24, "magnetic_order": "none"}, "notes_on_the_results": {"notes": ["Without the coupling, neither edge is a threefold level that lies clear of the other bands, so no split-off energy is given.", "Spins at the valence edge: the band's two branches lie 5.5 meV apart. The edge lies 0.032 Å⁻¹ from Γ, where time reversal makes them meet, and 1.2 meV higher than the band there. Near Γ they part by 2αk, with a linear coefficient α of 0.13 eV Å along [1 0 0] and next to nothing across it. The spins keep mostly to one axis, along [0 1 0]. Their component along it makes up 100% of their squared length, with each direction of k weighted by its splitting squared. Rashba's pattern makes up 50% of the spins' squared length, with the same weights.", "Spins at the conduction edge: the band's two branches lie within 1 meV of each other. Near Γ they have no splitting that is linear in k, or one with a coefficient under 0.05 eV Å. The fit gives about 0.012, which is too small to be resolved here."]}, "run_times": {"this_property": ["r²SCAN single point, 2 runs (18 atoms): 28 s (20 k-points) and 32 s (80 k-points) on 4 vCPUs (Intel Xeon).", "r²SCAN single point with band energies (18 atoms, 20 k-points, bands at 48 k-points): 9 s on 16 vCPUs (AMD EPYC).", "r²SCAN single point with band energies (18 atoms, 20 k-points, bands at 4 k-points): 35 s on 4 vCPUs (Intel Xeon).", "r²SCAN+SOC single point with band energies (18 atoms, 20 k-points, with a search for the band edges over many further k-points): 63 s on 16 vCPUs (AMD EPYC).", "Together these used 26 vCPU-minutes."]}}